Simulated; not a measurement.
{"formula": "Ca2CuGa7", "space_group": "P-4m2", "property": "orbital make-up of the electronic states", "method": {"name": "r²SCAN, with Löwdin's projections of the states", "program": "our DFT code", "known_error": "In our tests on 61 crystals, our DFT code and VASP agreed within 0.05 eV on a centre and 1 point on a share nine times in ten, but another choice of orbitals often changes a share by 10 to 60% of itself, and typically moves a centre by 0.1 eV, or by 0.3 for an early metal's d and 0.7 for a metal's p."}, "notes": ["Our DFT code projects the states on free atoms' orbitals, made orthogonal by Löwdin's method, and our own script averages over energy, so counts and shares are approximate.", "A shell's centre is the mean energy of the middle 80% of its filled states, over all its element's atoms, and its marks are the means around their 10% and 90% points. Its count includes its share of the bonds, so a formally empty shell has one too.", "Energies are from the Fermi level, and states are counted down to −12 eV, or −17 for Ga 4s and Ga 4p. A shell may have gaps between its marks, so its centre is a mean and needn't be a level. Weight in a distant band can pull a mark far out, and the centre too.", "Densities of states are of both spins, and are converged to about 5%, except beside narrow peaks and in dips. Those at the Fermi level are averaged over about 0.1 eV, so beside a steep edge they take in its tail.", "The rest of the states lies in shells that aren't named, such as most elements' outer s, or in no orbital, as between the atoms. Most metals' empty p shells aren't projected on, so their neighbours' counts and shares take in part of that weight.", "The empty d shell of Ca is projected on for the shares, and not for the counts.", "The d shell of Ca is wide enough to take in part of the neighbours' states, so its weight at the Fermi level can be too high."], "caution": "The crystal's structure or ground state is in some doubt; see the notes after the results.", "values": {"filled_shells": {"Cu 3d": {"electrons_per_atom": 9.7, "centre_eV": -3.18, "lower_mark_eV": -3.8, "upper_mark_eV": -2.3}, "Ga 4s": {"electrons_per_atom": 1.1, "centre_eV": -6.9, "lower_mark_eV": -10.2, "upper_mark_eV": -2.3}, "Ga 4p": {"electrons_per_atom": 2.4, "centre_eV": -3.49, "lower_mark_eV": -8.3, "upper_mark_eV": -0.8}}, "states_at_the_fermi_level_per_eV_per_atom": 0.22, "mean_states_per_eV_per_atom_in_ranges_from_the_fermi_level": {"−1.5 to 0 eV": 0.35, "−0.3 to 0 eV": 0.26, "0 to 0.3 eV": 0.21, "0 to 1.5 eV": 0.29}, "shares_at_the_fermi_level_percent": {"Ga 4p": 60, "Ca 3d": 20, "Ga 4s": 10, "Cu 3d": 4, "the rest": 6}, "states_at_the_fermi_level_per_eV_per_atom_of_its_element": {"Ca 3d": 0.22, "Cu 3d": 0.09, "Ga 4s": 0.032, "Ga 4p": 0.18}}, "structure": {"cell": {"a": 4.177, "c": 10.853}, "sites": [["Ca", "2g", 0, 0.5, 0.2408], ["Cu", "1a", 0, 0, 0], ["Ga", "1b", 0.5, 0.5, 0], ["Ga", "1c", 0.5, 0.5, 0.5], ["Ga", "1d", 0, 0, 0.5], ["Ga", "2g", 0, 0.5, 0.642], ["Ga", "2g", 0, 0.5, 0.8701]], "relaxed_in": "r²SCAN", "starting_structure": "a calculated one from the Alexandria database"}, "ground_state": {"method": "r²SCAN", "program": "our DFT code", "energy_above_hull_meV_per_atom": 10, "magnetic_order": "none"}, "notes_on_the_results": {"notes": ["Within 1.5 eV of the Fermi level the density of states, per eV and atom and averaged over about 0.1 eV, is highest (0.55) at +1.35 eV. Within 1.5 eV of the Fermi level it is lowest (0.18) at +0.95 eV.", "The remaining notes are on the crystal's structure and ground state.", "The crystal lies 10 meV per atom above another structure of this formula, one built by analogy with a form of Ca₂AuGa₇, in space group P4mm."]}, "run_times": {"this_property": ["Our DFT code, r²SCAN single point with density of states, 2 runs (10 atoms, 324 k-points, 1,536-point k-mesh for the density of states): 28 to 32 s each on 16 vCPUs (AMD EPYC).", "Of these, the runs added for the analysis of the shells (methods run: r²SCAN) used 8.5 vCPU-minutes.", "Of these, the runs added for the analysis of the Fermi level (methods run: r²SCAN) used 7.5 vCPU-minutes.", "A calculation may also rest on runs that weren't added for it."]}}